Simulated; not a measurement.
{"formula": "TlInGa2F8", "space_group": "P-3m1", "property": "spin–orbit splittings at the band edges", "method": {"name": "r²SCAN with spin–orbit coupling", "program": "dft", "known_error": "In our tests on 11 semiconductors with no atom heavier than tellurium, r²SCAN's split-off energies were typically 5% under the measured ones (in Carrier and Wei, arXiv:cond-mat/0403409), while its gaps are usually too narrow, and its spin splittings have had only one test against measurement (Sakano et al., arXiv:1205.3005)."}, "notes": ["The bands, and so the gap, were made self-consistent with spin–orbit coupling, with no atom moved.", "The crystal has an inversion, which with time reversal keeps every level twofold, so no band's spins are split.", "The remaining notes are on the crystal's structure and ground state.", "Without spin–orbit coupling, the gap in r²SCAN of a halide of Tl or Pb is typically about 10% too narrow."], "structure": {"cell": {"a": 6.014, "c": 8.5}, "sites": [["Tl", "1a", 0, 0, 0], ["In", "1b", 0, 0, 0.5], ["Ga", "2d", "1/3", "2/3", 0.1911], ["F", "2d", "1/3", "2/3", 0.9829], ["F", "6i", 0.1724, 0.8276, 0.2614]], "relaxed_in": "r²SCAN", "starting_structure": "a calculated one from the Alexandria database"}, "values": {"r²SCAN_gap_without_the_coupling_eV": 3.65, "r²SCAN_gap_with_the_coupling_eV": 3.56, "valence_top_at": "K", "conduction_bottom_at": "M", "valence_spin_splitting_meV": 0, "valence_spin_splitting_coefficient_α_eV_Å": 0, "conduction_spin_splitting_meV": 0, "conduction_spin_splitting_coefficient_α_eV_Å": 0}, "ground_state": {"method": "r²SCAN", "program": "dft", "energy_above_hull_meV_per_atom": 150, "magnetic_order": "none"}, "notes_on_the_results": {"notes": ["Without the coupling, neither edge is a threefold level that lies clear of the other bands, so no split-off energy is given.", "The remaining notes are on the crystal's structure and ground state.", "The crystal's relaxation began in space group P-3 with 12 atoms in the primitive cell, and ended within 0.03 Å of the higher symmetry of space group P-3m1."]}, "run_times": {"this_property": ["r²SCAN+SOC single point with band energies (12 atoms, 36 k-points, with a search for the band edges over many further k-points): 15 s on 16 vCPUs (Intel Xeon)."]}}